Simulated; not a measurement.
{"subject": "Diffusion of one Al adatom on Al(111) with Cr in a quarter of its top layer", "series": ["Adatoms on Al(111) with Cr in a quarter of its top layer, in which the adatom changes", "Al adatoms on Al(111), with a solute in a quarter of its top layer, in which the solute changes"], "substrate": "The cell has Al₆₀Cr₄ and one adatom, in 11.35 × 11.35 Å at 60°, and is 22.5 Å high. It was cut from the fcc crystal (a = 4.014 Å in PBEsol), with close-packed rows along x, and its lowest 32 atoms are held. The added element's arrangement is a chosen model, p(2×2), and wasn't compared with others, such as mixed, clustered or misfitted ones. In PBEsol the slab's moments of over 0.3 μB are all parallel. The clean slab was relaxed in each semilocal method, also from one random shake, which found nothing lower by over 0.02 eV. No other reconstruction was tried, whatever the real face does.", "method": {"PBEsol": "Plane-wave PAW in the DFT code, with a cutoff of 420 eV (the middle of a smooth one), 3 × 3 k-points centred on Γ, Gaussian smearing of 0.15 eV extrapolated to zero, and a dipole correction. Spin is collinear, with a free moment. Each site and saddle is converged to 0.03 eV/Å on DFT's own forces, and each saddle's DFT curvature along its path is negative or nearly zero, unless a doubt says otherwise. Forces had an SCF tolerance of 1e-6 eV an atom, which is looser than the default. Each energy had the default, and the program's search for lower electronic states. In a magnetic slab that search keeps the order of the slab's moments.", "r²SCAN+rVV10": "Converged in the same way at its own lattice constant (-0.6%), with a cutoff of 510 eV. PBEsol's points didn't give its barriers, so it had a search of its own, from those paths.", "RPBE": "Converged in the same way at its own lattice constant (+1.3%), with a cutoff of 420 eV. Its points began at PBEsol's, and it had no search of its own for other sites or paths.", "search": "The learned potential PET-OMat-S v1.0.0, corrected to this case's 22 PBEsol points, proposed the structures. From 9 unlike places it found 5 sites and traced 7 paths between sites, and 6 exchanges with one surface atom, of which DFT followed the lowest if it came within about 0.6 eV of the hops. Every energy here is DFT's, but which sites a saddle joins, and the stability of each point in other directions, rest on that corrected potential.", "left_out": "The energies have no zero-point or thermal part, and no spin–orbit coupling. The cell is neutral, and the surface has no defects but those named."}, "known_errors": ["No measurement on a strained, capped, alloyed or partly covered metal was compared. Against 87 measured barriers on flat faces, mostly of metals, r²SCAN+rVV10's median error is 26% (0.08 eV), more often too high than too low, which misses our mark of 20%. Between cases that share an adatom or a substrate and differ by over 0.1 eV, it has the right order in 169 of 186 pairs, with a mean error of 47% of the mean difference. The measurements have errors too, and those of different laboratories sometimes differ severalfold. On the 67 that all three have, the median errors are 25% in r²SCAN+rVV10, 26% in PBEsol and 19% in RPBE.", "Against 26 measured adsorption energies of metal atoms, nearly all on metals, r²SCAN+rVV10's median error is 26% (0.53 eV; always guessing the measured median gives 15%), and it binds too strongly in 21. That misses our mark of 10%.", "A harder search from other starts, begun on another potential, was made for 24 random cases of this sort. It changed none of 31 barriers by over 0.03 eV, and 2 more had a value in only one of the searches. Rearranged structures are only met by chance, and it met one over 0.1 eV below the usual search's lowest in 1 of those cases. In one its lowest site was 1.6 eV (20%) higher.", "In 15 random cases on flat metals, two more layers with a finer k-mesh and more vacuum changed barriers by a mean of 0.01 eV (2% of their mean size) and at most 0.03 eV, and adsorption energies by a mean of 0.04 eV (1% or less of their mean size) and at most 0.14 eV. In 1 case the larger cell gave no barrier. In one more the two cells' lowest sites were unlike structures, 2.8 eV apart.", "In 11 random cases on flat metals, a wider cell changed barriers by a mean of 0.01 eV (3% of their mean size) and at most 0.07 eV, and adsorption energies by a mean of 0.04 eV (1% of their mean size) and at most 0.11 eV. In one more the two cells' lowest sites were unlike structures, 1.1 eV apart."], "meanings": "An adsorption energy is from the clean slab and the free atom, and is negative where the atom binds. A barrier for hopping is the highest saddle on the lowest route that was found from the adatom's lowest site to a copy of it, less that site's energy. A structure counts as rearranged, and not as a site, if an atom of the slab has left its place, or if the adatom lies over 2 Å below where it would touch the slab from above (by covalent radii). In an exchange the adatom takes a surface atom's place, and that atom becomes the adatom. Its barrier also counts from the lowest site.", "energies_eV": {"barrier for hopping, in the easiest direction": {"PBEsol": 0.288, "r²SCAN+rVV10": 0.129, "RPBE": 0.133}, "barrier for exchange with a surface atom": {"PBEsol": 0.226, "r²SCAN+rVV10": 0.675, "RPBE": 0.352}, "adsorption energy": {"PBEsol": -2.943, "r²SCAN+rVV10": -2.693, "RPBE": -2.307}}, "agreement_between_methods": ["The barrier for hopping spans 0.159 eV among these 3 methods, or 87% of their mean size.", "The adsorption energy spans 0.636 eV among these 3 methods, or 24% of their mean size.", "Of the easiest hop and exchange, the easiest hop is lower in r²SCAN+rVV10 and RPBE, while exchange is lower in PBEsol.", "They agree on the sign of each energy that more than one of them gives."], "rates_per_second": {"about": "At 25, 100, 250 and 400 °C, for crossing one copy of that saddle from the site that its barrier counts from, by transition-state theory with no tunnelling or recrossing. Every method takes PBEsol's prefactors, which treat the adatom alone, on a held slab, as a quantum harmonic oscillator. The prefactors haven't been checked against measurements, and an error of 0.1 eV in a barrier changes a rate 49-fold at 25 °C and 5.6-fold at 400 °C.", "hopping, in the easiest direction": {"prefactor": "9.0e11, 9.0e11, 9.0e11, 9.0e11 (from vibrations of 1.1, 3.4 and 7.0 THz at the site, and 4.7 and 6.2 THz across the saddle)", "note": "The barrier is under 3 kT from 250 °C in r²SCAN+rVV10 and RPBE. The motion is then no longer by separate hops, and the rate is only a scale.", "PBEsol": "1.2e7, 1.2e8, 1.5e9, 6.3e9", "r²SCAN+rVV10": "5.9e9, 1.6e10, 5.1e10, 9.7e10", "RPBE": "5.1e9, 1.4e10, 4.7e10, 9.1e10", "fastest_over_slowest": "4.9e2, 1.4e2, 34, 16"}, "exchange with a surface atom": {"prefactor": "9.0e11, 9.0e11, 9.0e11, 9.0e11 (assumed to be that for hopping in the easiest direction, so these rates may be tenfold off or more)", "PBEsol": "1.4e8, 8.0e8, 6.0e9, 1.8e10", "r²SCAN+rVV10": "3.5e0, 6.9e2, 2.8e5, 7.9e6", "RPBE": "1.0e6, 1.6e7, 3.6e8, 2.1e9", "fastest_over_slowest": "3.9e7, 1.2e6, 2.1e4, 2.3e3"}}, "routes_in_PBEsol": {"barrier for hopping, in the easiest direction": "Routes of this height span the whole plane. On the corrected potential one of them has 6 moves, of 0.7, 0.4, 0.6, 2.3, 2.3 and 0.3 Å, and advances by (5.7, 0.0) Å.", "barrier for exchange with a surface atom": "On the corrected potential the Al atom that is pushed out ends 3.7 Å from where the adatom was."}, "sites_and_saddles_in_PBEsol": {"lowest site": {"place": "0.4 Å from a bridge", "nearest_neighbours_A": "1 Cr at 2.42", "height_over_the_clean_slab's_outermost_atom_A": 1.89, "most_displaced_atom_of_the_slab": "Al, by 0.13 Å", "adatom's_Bader_charge_e": 0.23, "adatom's_Hirshfeld_moment_muB_along_the_top_layer's": 0.16, "change_in_the_work_function_eV": -0.05, "atoms_around_the_adatom_A": "Al 0.00 0.00 0.00; Cr -1.08 0.06 -2.17; Al 1.94 0.08 -1.93; Al 0.39 -2.38 -1.88; Al 0.41 2.48 -1.89; Al -2.43 -2.39 -1.91; Al -2.45 2.50 -1.91"}, "saddle of the hop": {"energy_over_the_lowest_site_eV": 0.288, "place": "a bridge", "nearest_neighbours_A": "2 Al at 2.63, 1 Al at 3.00, 1 Cr at 3.26", "height_over_the_clean_slab's_outermost_atom_A": 2.01, "most_displaced_atom_of_the_slab": "Al, by 0.17 Å", "adatom's_Bader_charge_e": 0.1, "adatom's_Hirshfeld_moment_muB_along_the_top_layer's": 0.01, "change_in_the_work_function_eV": 0.03, "adatom's_rough_share_of_the_motion_along_the_path": 0.91, "atoms_around_the_adatom_A": "Al 0.00 0.00 0.00; Al -0.71 1.38 -2.12; Al 0.84 -1.31 -2.12; Al -2.02 -1.17 -1.89; Cr 2.11 1.22 -2.16; Al 0.75 3.76 -2.02; Al 3.64 -1.23 -2.02; Cr -3.50 1.27 -2.24; Cr -0.65 -3.67 -2.24"}, "saddle of the exchange": {"energy_over_the_lowest_site_eV": 0.226, "nearest_neighbours_A": "1 Cr at 2.42, 1 Al at 2.55", "height_over_the_clean_slab's_outermost_atom_A": 1.25, "most_displaced_atom_of_the_slab": "Al, by 1.79 Å, with its neighbours 1 Cr at 2.42, 1 Al at 2.55 Å", "adatom's_Bader_charge_e": 0.12, "adatom's_Hirshfeld_moment_muB_along_the_top_layer's": -0.05, "change_in_the_work_function_eV": -0.06, "adatom's_rough_share_of_the_motion_along_the_path": 0.45, "atoms_around_the_adatom_A": "Al 0.00 0.00 0.00; Cr 1.01 1.54 -1.57; Al -1.27 -2.20 0.01; Al -1.99 1.37 -1.28; Al 2.17 -1.06 -1.31; Al -0.51 0.46 -3.43; Al 0.74 -3.55 -1.31; Al -3.45 -1.16 -1.28; Al -0.57 3.79 -1.28; Al 3.69 1.35 -1.24; Al 0.84 -1.95 -3.62"}, "other site 1": {"energy_over_the_lowest_site_eV": 0.0, "place": "0.6 Å from an hcp hollow (above an atom of the second layer)", "nearest_neighbours_A": "1 Cr at 2.43", "height_over_the_clean_slab's_outermost_atom_A": 1.91, "most_displaced_atom_of_the_slab": "Al, by 0.08 Å", "adatom's_Bader_charge_e": 0.23, "adatom's_Hirshfeld_moment_muB_along_the_top_layer's": 0.17, "change_in_the_work_function_eV": -0.05, "atoms_around_the_adatom_A": "Al 0.00 0.00 0.00; Cr -0.08 -1.06 -2.18; Al 1.39 1.51 -1.93; Al -1.53 1.48 -1.92; Al 2.73 -0.99 -1.91; Al -2.89 -1.00 -1.91; Al 1.32 -3.47 -1.92"}, "other site 2": {"energy_over_the_lowest_site_eV": 0.004, "place": "0.7 Å from an fcc hollow (above no atom of the second layer)", "nearest_neighbours_A": "1 Cr at 2.42", "height_over_the_clean_slab's_outermost_atom_A": 1.92, "most_displaced_atom_of_the_slab": "Al, by 0.07 Å", "adatom's_Bader_charge_e": 0.24, "adatom's_Hirshfeld_moment_muB_along_the_top_layer's": 0.17, "change_in_the_work_function_eV": -0.06, "atoms_around_the_adatom_A": "Al 0.00 0.00 0.00; Cr 0.87 -0.56 -2.19; Al -0.64 1.97 -1.94; Al -2.06 -0.51 -1.94; Al 2.24 1.90 -1.91; Al -0.57 -2.98 -1.92; Al 3.66 -0.53 -1.93"}}, "in_the_other_searches": {"r²SCAN+rVV10": {"lowest site": {"place": "0.4 Å from an hcp hollow (above an atom of the second layer)", "nearest_neighbours_A": "1 Cr at 2.51", "size_of_the_adatom's_moment_muB": 0.19}, "saddle of the easiest hop": {"place": "a bridge", "nearest_neighbours_A": "2 Al at 2.62, 1 Cr at 3.04, 1 Al at 3.13", "size_of_the_adatom's_moment_muB": 0.0}}}, "clean_surface": {"work_function_eV": {"PBEsol": 4.18, "r²SCAN+rVV10": 4.22, "RPBE": 4.02}, "top_layer's_d_band_centre_from_the_Fermi_level_eV": {"PBEsol": {"Cr": 0.24}}, "largest_Hirshfeld_moment_of_an_atom_muB": {"PBEsol": 2.78, "r²SCAN+rVV10": 3.46, "RPBE": 3.16}}, "free_atom": {"moment_muB": {"PBEsol": 1.0, "r²SCAN+rVV10": 1.0, "RPBE": 1.0}}, "run_times": ["r²SCAN+rVV10 relaxation of a bulk metal in the DFT code (1 atoms): 7 s on 8 vCPUs (AMD EPYC).", "r²SCAN+rVV10 relaxation of a clean slab (64 atoms): 192 s on 16 vCPUs (AMD EPYC).", "PBEsol relaxation of a bulk metal in the DFT code (1 atoms): 5 s on 8 vCPUs (AMD EPYC).", "PBEsol relaxation of a clean slab, 2 runs (64 atoms): 19 s each on one H100.", "search for sites and paths on the learned potential PET-OMat-S v1.0.0 (65 atoms): 131 s on 8 vCPUs (Intel Xeon).", "PBEsol single points that steer the search in the DFT code, 7 runs (65 atoms): 8 to 25 s each on one H100.", "search for sites and paths on the learned potential PET-OMat-S v1.0.0, corrected to the DFT points so far, 6 runs (65 atoms): 233 to 382 s each on 8 vCPUs (AMD EPYC, Intel Xeon).", "PBEsol points that settle a minimum, and its search for lower states, in the DFT code, 3 runs (65 atoms): 26 to 28 s each on one H100.", "PBEsol points that settle a saddle, and its search for lower states, in the DFT code, 2 runs (65 atoms): 30 to 34 s each on one H100.", "PBEsol single point of a clean slab, with the search for lower states, in the DFT code (64 atoms): 32 s on one H100.", "PBEsol states of a free atom in the DFT code (1 atoms): 65 s on 8 vCPUs (AMD EPYC).", "PBEsol single points for the adatom's vibrations in the DFT code, 2 runs (65 atoms): 18 s each on one H100.", "r²SCAN+rVV10 single point of a clean slab, with the search for lower states, in the DFT code (64 atoms): 27 s on one H100.", "r²SCAN+rVV10 states of a free atom in the DFT code (1 atoms): 249 s on 8 vCPUs (AMD EPYC).", "r²SCAN+rVV10 points that settle a minimum, and its search for lower states, in the DFT code, 3 runs (65 atoms): 30 to 47 s each on one H100.", "r²SCAN+rVV10 points that settle a saddle, and its search for lower states, in the DFT code, 3 runs (65 atoms): 32 to 73 s each on one H100.", "r²SCAN+rVV10 single points that steer the search in the DFT code, 5 runs (65 atoms): 12 to 22 s each on one H100.", "RPBE relaxation of a bulk metal in the DFT code (1 atoms): 6 s on 8 vCPUs (AMD EPYC).", "RPBE relaxation of a clean slab, 2 runs (64 atoms): 17 to 20 s each on one H100.", "RPBE single point of a clean slab, with the search for lower states, in the DFT code (64 atoms): 20 s on one H100.", "RPBE states of a free atom in the DFT code (1 atoms): 41 s on 8 vCPUs (AMD EPYC).", "RPBE points that settle a minimum, and its search for lower states, in the DFT code, 3 runs (65 atoms): 23 to 67 s each on one H100.", "RPBE points that settle a saddle, and its search for lower states, in the DFT code, 2 runs (65 atoms): 29 to 40 s each on one H100."]}